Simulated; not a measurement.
{"formula": "MnV3O8", "space_group": "C2", "property": "relaxed structure and formation energy", "method": {"name": "r²SCAN+U (U = 1.7 eV on Mn and 1 eV on V)", "program": "dft", "known_error": "On oxides and halides with a U in our tests, it missed measured formation enthalpies by 0.03 eV per atom and volumes by 1% on average. Its competing phases and elements may have used any of our builds. Put on one zero, their energies agreed within 0.13 meV per atom in nine of ten, but about one magnetic run in fifty ended in another state."}, "notes": ["The hull is built from a list of measured and predicted phases of these elements, in the same method. Most of those were relaxed by a learned potential and then loosely by DFT, which in a few left the potential's cell as it was.", "The energies of the metals with a U, and of O₂, F₂ and Cl₂, each have a shift that is fitted to measured formation enthalpies.", "A label such as V1 counts that element's sites, in the structure's order.", "The formation energy is relative to Mn's fitted energy, V's fitted energy and O₂'s fitted energy.", "Its gap is called direct or indirect in the zone of the magnetic cell, which is twice as large as the crystal's primitive cell and folds its bands.", "In our tests on oxides, the gap in r²SCAN with a U missed measured ones by 0.5 eV on average, and was about as often too wide as too narrow.", "r²SCAN+U can choose the wrong magnetic order, or give one to a crystal that really has none."], "caution": "Some of these results are doubtful; see the notes after them.", "structure": {"cell": {"a": 8.254, "b": 8.232, "c": 8.087, "beta": 90}, "sites": [["Mn", "2a", 0, 0, 0], ["V", "2b", 0, 0.4555, 0.5], ["V", "4c", 0.2276, 0.7291, 0.2575], ["O", "4c", 0.1017, 0.8637, 0.1757], ["O", "4c", 0.115, 0.5816, 0.3696], ["O", "4c", 0.1384, 0.3282, 0.604], ["O", "4c", 0.1661, 0.1381, 0.8895]], "relaxed_in": "r²SCAN+U (U = 1.7 eV on Mn and 1 eV on V)", "before_relaxation": {"source": "a calculated one from the Materials Project", "space_group": "P1", "cell": {"a": 5.691, "b": 5.702, "c": 7.579, "alpha": 90.27, "beta": 90.32, "gamma": 90.59}, "sites": [["Mn", "1a", 0, 0, 0], ["V", "1a", 0.369, 0.4832, 0.4993], ["V", "1a", 0.4967, 0.9834, 0.7428], ["V", "1a", 0.8668, 0.5026, 0.2525], ["O", "1a", 0.066, 0.4404, 0.4313], ["O", "1a", 0.3367, 0.9387, 0.9287], ["O", "1a", 0.4007, 0.7848, 0.5709], ["O", "1a", 0.4481, 0.2796, 0.6704], ["O", "1a", 0.5703, 0.4306, 0.3208], ["O", "1a", 0.785, 0.9427, 0.7874], ["O", "1a", 0.8922, 0.7902, 0.2015], ["O", "1a", 0.9382, 0.3373, 0.0744]]}}, "values": {"formation_energy_eV_per_atom": -2.275, "energy_above_hull_meV_per_atom": 90, "band_gap_eV": 0.87, "gap_is_direct": false, "least_direct_gap_eV": 0.9, "density_g_per_cm3": 2.03, "volume_Å3_per_atom": 22.89, "magnetic_order": "antiferromagnetic", "kind_of_order_is_decided_in_this_method": true, "net_moment_μB_per_formula_unit": 0.0, "dimensions_of_bonding": 3, "is_polar": true, "nearest_neighbours_Å": {"V–O": 1.66, "Mn–O": 1.99}, "neighbours": {"Mn": "4 O (2 at 1.99 and 2 at 2.00 Å) [MnO₄ tetrahedron]", "V1": "4 O at 1.76 Å [VO₄ tetrahedron, angles 107 to 114°]", "V2": "4 O (2 at 1.66, 1 at 1.77 and 1 at 1.78 Å) [VO₄ tetrahedron]", "O1 and O4": "1 V at 1.66 Å and 1 Mn at 1.99 to 2.00 Å (V–O–Mn 158 to 161°)", "O2 and O3": "2 V at 1.76 to 1.78 Å (168 to 173° apart)"}, "shortest_distances_of_other_pairs_Å": {"V–V": 3.52, "Mn–V": 3.58}, "lowest_mixture_of_other_formulas": [{"formula": "MnV2O6", "space_group": "C2/m", "share_of_atoms": 0.75, "formation_energy_eV_per_atom": -2.333, "structure_is_from": "the Materials Project"}, {"formula": "VO2", "space_group": "P2_1/c", "share_of_atoms": 0.25, "formation_energy_eV_per_atom": -2.465, "structure_is_from": "our own calculations"}], "energy_above_that_mixture_meV_per_atom": 90}, "notes_on_the_results": {"notes": ["DFT reaches this structure both by itself and after a learned potential has taken the relaxation's first steps. No distortion of lower symmetry was looked for, except any that an order of spins or orbitals brings, so the crystal may be unstable against one.", "The crystal's relaxation began in space group P1 with 12 atoms in the primitive cell, and ended within 0.03 Å of the higher symmetry of space group C2.", "Through its 4 O, Mn shares corners with 4 V. Through its 4 O, V1 shares corners with 4 V (V–O–V 168 to 173°). Through its 4 O, V2 shares corners with 2 Mn and 2 V (V–O–V 168 to 173°).", "Another structure of this formula, one from the Materials Project in space group Cm, lies 43 meV per atom below the crystal. That structure has a formation energy of −2.319 eV per atom and 11.5 Å³ per atom, and is listed with 12 atoms in its primitive cell. On its own mesh of k-points, that structure's gap is zero in r²SCAN+U (a full calculation may find another magnetic order, and a gap that differs by about 1 eV).", "Occupations of the d shells' natural orbitals, out of 1 for each spin, with U = 1.7 eV on Mn and 1 eV on V: Mn, majority 0.99, 0.98 × 2, 0.97 × 2 and minority 0.07 × 3, 0.04 × 2; V1, majority 0.88, 0.30, 0.29, 0.27, 0.26 and minority 0.28, 0.26, 0.25, 0.23, 0.17; V2, 0.36, 0.34, 0.32, 0.31, 0.29 in both spins.", "The electrons with a U may settle in several states, and this is the lowest that a search found in this cell."]}, "run_times": {"relaxation_and_ground_state": ["The learned potential PET-OMat, first guess at the structure, which DFT may not use (12 atoms): 11 s on 4 vCPUs (Intel Xeon).", "r²SCAN+U single point, 4 runs (12 atoms, 36 k-points, spin-polarised): 18 to 51 s each on 4 vCPUs, summing to 2.1 min.", "r²SCAN+U single point, 16 runs (spin-polarised): from 9 s (24 atoms, 12 k-points, light settings) to 47 s (12 atoms, 192 k-points) on 16 vCPUs (AMD EPYC), summing to 6.3 min.", "r²SCAN+U search for the lowest filling of the orbitals, 3 runs (spin-polarised, light settings): from 13 s (24 atoms, 4 k-points) to 47 s (12 atoms, 8 k-points) on 4 vCPUs (AMD EPYC), summing to 92 s.", "r²SCAN+U relaxation, 8 runs (spin-polarised): from 27 s (12 atoms, 64 k-points, 3 steps) to 2.4 min (12 atoms, 64 k-points, 16 steps) on 16 vCPUs (AMD EPYC), summing to 8.3 min.", "r²SCAN+U single point with band energies, 3 runs (24 atoms, 90 k-points, spin-polarised): from 77 s (bands at 30 k-points) to 2.4 min (bands at 148 k-points) on 16 vCPUs (AMD EPYC), summing to 5.1 min.", "Together these used 5.5 vCPU-hours."]}}